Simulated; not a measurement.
{"formula": "Na2WS4", "space_group": "I-42m", "property": "relaxed structure and formation energy", "method": {"name": "r²SCAN+rVV10", "program": "dft"}, "notes": ["A learned potential took the relaxation's first steps, and DFT finished it. No distortion of lower symmetry was looked for, except any that an order of spins or orbitals brings, so the crystal may be unstable against one.", "The values with spin–orbit coupling rest on a further run, with no atom moved. All the others leave it out.", "The hull is built from a list of measured and predicted phases of these elements, in the same method. Most of those were relaxed by a learned potential and then loosely by DFT, which in a few left the potential's cell as it was.", "In our tests the cohesive energies of 22 transition metals missed by 0.4 eV per atom on average, and a compound carries its elements' errors in proportion.", "The formation energy is relative to bcc Na, bcc W and orthorhombic S₈.", "The gap in r²SCAN+rVV10 is typically 20 to 30% too narrow, by our tests."], "structure": {"cell": {"a": 6.972, "c": 7.337}, "sites": [["Na", "4c", 0, 0.5, 0], ["W", "2a", 0, 0, 0], ["S", "8i", 0.1818, 0.1818, 0.1737]], "relaxed_in": "r²SCAN+rVV10", "before_relaxation": {"source": "a calculated one from the Alexandria database", "space_group": "I-42m", "cell": {"a": 7.031, "c": 8.125}, "sites": [["Na", "4c", 0, 0.5, 0], ["W", "2a", 0, 0, 0], ["S", "8i", 0.182, 0.182, 0.1571]]}}, "values": {"formation_energy_eV_per_atom": -0.933, "energy_above_hull_meV_per_atom": 37, "cohesive_energy_eV_per_atom": 4.21, "band_gap_eV": 1.49, "gap_is_direct": true, "least_direct_gap_eV": 1.49, "density_g_per_cm3": 3.33, "volume_Å3_per_atom": 25.47, "magnetic_order": "none", "formation_energy_with_spin_orbit_eV_per_atom": -0.925, "band_gap_with_spin_orbit_eV": 1.48, "least_direct_gap_with_spin_orbit_eV": 1.48, "dimensions_of_bonding": 3, "is_polar": false, "nearest_neighbours_Å": {"W–S": 2.2, "Na–S": 2.86}, "neighbours": {"Na": "8 S (4 at 2.86 and 4 at 3.50 Å) and 2 W at 3.49 Å [distorted NaS₈ triangular dodecahedron]", "W": "4 S at 2.20 Å [WS₄ tetrahedron]", "S": "1 W at 2.20 Å and 4 Na (2 at 2.86 and 2 at 3.50 Å)"}, "shortest_distances_of_other_pairs_Å": {"Na–Na": 3.67}, "lowest_mixture_of_other_formulas": [{"formula": "Na2S2", "space_group": "P6_3/mmc", "share_of_atoms": 0.571, "formation_energy_eV_per_atom": -1.01, "structure_is_from": "the Materials Project"}, {"formula": "WS2", "space_group": "P6_3/mmc", "share_of_atoms": 0.429, "formation_energy_eV_per_atom": -0.916, "structure_is_from": "the Materials Project"}], "energy_above_that_mixture_meV_per_atom": 37}, "notes_on_the_results": {"notes": ["Through its 8 S, Na shares faces with 2 Na, edges with 4 Na and 2 W, and corners with 8 Na and 4 W. Through its 4 S, W shares edges with 4 Na, and corners with 8 Na.", "The crystal's strongest bonds, judged by their lengths, formed layers before its relaxation, and now form a three-dimensional network. A bond that joins them, Na–S, has shortened from 3.79 to 3.50 Å.", "Another structure of this formula, one from our own calculations in space group P-42_1c, lies 20 meV per atom below the crystal. That structure has a formation energy of −0.953 eV per atom and 26.7 Å³ per atom, and is listed with 14 atoms in its primitive cell. On its own mesh of k-points, that structure's gap is 1.9 eV in r²SCAN+rVV10.", "No moments survive from a start with parallel spins.", "The band gap is direct, at the zone-boundary point k = (0, 0, 1). Here k is in the reciprocal axes of the conventional cell."], "on_the_method": {"known_error": "On compounds with a large volume per atom in our tests, it missed measured formation enthalpies by 0.06 eV per atom and volumes by 1.7% on average. Its competing phases and elements may have used any of our builds. Put on one zero, their energies agreed within 0.13 meV per atom in nine of ten, but about one magnetic run in fifty ended in another state."}}, "run_times": {"relaxation_and_ground_state": ["The learned potential PET-MAD, first guess at the structure, which DFT may not use (7 atoms): 12 s on 4 vCPUs (AMD EPYC).", "r²SCAN+rVV10 single point, 3 runs (7 atoms): from 8 s (32 k-points) to 24 s (75 k-points, spin-polarised) on 4 vCPUs (Intel Xeon), summing to 43 s.", "r²SCAN+rVV10 relaxation (7 atoms, 75 k-points, 6 steps): 15 s on 4 vCPUs (Intel Xeon).", "r²SCAN+rVV10 single point with band energies, 2 runs (7 atoms, 75 k-points): 7 s (bands at 11 k-points) and 11 s (bands at 59 k-points) on 4 vCPUs (Intel Xeon).", "r²SCAN+rVV10+SOC single point with band energies (7 atoms, 32 k-points, bands at 8 k-points): 17 s on 4 vCPUs (Intel Xeon).", "Together these used 7.0 vCPU-minutes."]}}